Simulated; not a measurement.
{"formula": "Sr2YRuO6", "space_group": "P2_1/c", "property": "refractive index and optical absorption", "method": {"name": "r²SCAN by independent particles, moved to HSE06's gap, without excitons, local fields, phonons or spin–orbit coupling", "program": "dft", "known_error": "We have no test on magnets, and in our tests on 54 other crystals with direct gaps over 1.2 eV, it missed the refractive index measured below the gap by 3% on average."}, "notes": ["In a magnet one shift for all transitions is crude, and those within an ion's own shell, which colour many such crystals, are missing.", "The onsets share the error of HSE06's gap. In our one test on a magnet of a 4d or 5d metal HSE06's gap was about 2 eV wider than the measured one, and in 44 magnetic insulators of 3d metals it missed by 0.7 eV on average.", "Coordinates of k are in the reciprocal axes of the conventional cell.", "The remaining notes are on the crystal's structure and ground state.", "r²SCAN can choose the wrong magnetic order, or give one to a crystal that really has none."], "caution": "The crystal's structure or ground state is in some doubt; see the notes after the results.", "structure": {"cell": {"a": 5.767, "b": 5.808, "c": 9.97, "beta": 124.98}, "sites": [["Sr", "4e", 0.2584, 0.0339, 0.7507], ["Y", "2a", 0, 0, 0], ["Ru", "2d", 0.5, 0, 0.5], ["O", "4e", 0.1944, 0.0176, 0.2667], ["O", "4e", 0.2694, 0.6998, 0.0375], ["O", "4e", 0.3425, 0.2302, 0.0394]], "relaxed_in": "r²SCAN", "starting_structure": "a calculated one from the Materials Project"}, "values": {"refractive_index_at_long_wavelengths": 2.2, "electronic_permittivity": 4.85, "refractive_index_at_589_nm": 2.34, "refractive_index_at_589_nm_by_polarisation": {"at 12° from a": 2.32, "along b": 2.33, "at 23° from c": 2.37}, "birefringence_at_long_wavelengths": 0.022, "birefringence_at_589_nm": 0.047, "abbe_number": null, "onset_of_direct_absorption_at_1_per_μm_eV": 2.91, "onset_above_band_gap_eV": 0.52, "onset_of_direct_absorption_at_10_per_μm_eV": 3.08, "direct_absorption_at_589_nm_per_μm": 0, "efficiency_of_an_ideal_solar_cell_0.5_μm_thick_by_direct_absorption_percent": 5.6}, "ground_state": {"method": "r²SCAN", "program": "dft", "energy_above_hull_meV_per_atom": 0, "magnetic_order": "antiferromagnetic"}, "notes_on_the_results": {"notes": ["Every transition is moved up by 1.27 eV, which makes the least direct gap 2.56 eV, as in HSE06. The band gap in HSE06 is 2.39 eV, and without phonons nothing is absorbed between the two.", "The transition across r²SCAN's least direct gap, at the zone-boundary point k = (0, 0, 0.5), is weak: its Kane energy 2|p|²/m is 0.02 eV, as a mean over polarisations. The first transition at that point whose mean Kane energy is 1 eV or more lies 1.03 eV higher.", "Direct absorption that is under 1 per μm, but can still matter in a thick piece, begins at the least direct gap of 2.56 eV.", "Some polarisation reaches 1 per μm at 2.88 eV, and at 2.98 eV all of them do, a spread of 0.11 eV.", "Up to 10 eV, the mean ε₂, smoothed, has peaks of 4.4 at 3.2 eV, 6.6 at 4.4 eV and 6.3 at 8.7 eV.", "The mean index rises by 0.1539 from 656 to 486 nm, for an Abbe number of 8.7, which doesn't count, since the crystal absorbs at or near those wavelengths.", "Sunlight (AM1.5G) offers 7.6 mA/cm² above the band gap of 2.39 eV, of which a film 500 nm thick on a mirror, with no reflection at its front, absorbs 2.9. With only the radiative loss of a perfect absorber with that gap, a film's efficiency would be 5.6%.", "The remaining notes are on the crystal's structure and ground state.", "Without a U, the gap in r²SCAN of a compound with moments on an open d shell can be several times too narrow.", "The ground state leaves out spin–orbit coupling, which is strong on Ru, and can change or remove the moments, and with them the order and any gap."]}, "run_times": {"this_property": ["HSE06 single point with band energies (20 atoms, 30 k-points, bands at 4 k-points, spin-polarised): 6.3 min on 16 vCPUs (AMD EPYC).", "r²SCAN single point with independent-particle optics, 2 runs (20 atoms, 150 k-points, spin-polarised): 2.9 min (1 k-point for the optics, 66 empty bands) and 23 min (100 empty bands) on 16 vCPUs (Intel Xeon).", "Together these used 8.5 vCPU-hours."]}}